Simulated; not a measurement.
{"step": "Al(CH3CH(CH2)CH3)3Cl* → Al(CH3CH(CH2)CH3)3* + Cl*", "abbreviations": {"CH3CH(CH2)CH3": "isobutyl, C4H9"}, "face": "θ-CuAl₂(001)", "about": "Part of a network of reactions for the thermal atomic layer deposition of CuAl2 on itself. The slab was cut from the crystal at rev-vdW-DF2's lattice (a = 6.044, c = 4.870 Å), and is 7.1 Å thick, with its lowest 55% of atoms held and Al outermost. In rev-vdW-DF2 it had the lowest surface energy of 29 endings of 9 low-index faces that aren't polar, each in its smallest cell, at chemical potentials midway between those of the film's equilibria with its two neighbouring solids. In rev-vdW-DF2's tests of this slab with Cl, CO and an adatom, a finer k-mesh than the energies' moved an energy of adsorption by up to 0.07 eV (5.8%), a wider cell (where the site was the same) by 0.02 eV (1.8%), and more held layers by 0.10 eV (8.0%), where the percentages are of those energies' mean size. The film is taken to be this form of the crystal, though it may grow in another, or be amorphous.", "method": "Plane-wave PAW DFT in our DFT code. rev-vdW-DF2 made the structures and vibrations, from starts that learned potentials proposed, and r²SCAN+rVV10, optB88-vdW and RPBE are single points on those structures. optB88-vdW is close kin to rev-vdW-DF2, so their agreement shows little, and RPBE has no dispersion, so it binds large fragments too weakly. A star marks what is adsorbed. Each fragment is alone in its cell on a clean face, where a film that grows is crowded and rough. Energies are electronic, with no zero-point energy unless they say so. The slab is Al80Cu30, with its lowest 60 atoms held, in a cell of 1.83 nm² by 27.5 Å, with a dipole correction. Its k-mesh is 2×2 shifted for structures and 3×3 for energies, which are extrapolated from a Gaussian smearing of 0.2 eV. Each energy had a search for lower electronic states. rev-vdW-DF2's also tested for a magnet, and the other methods have spin only where it found one. Wavenumbers are with the slab held still, so by the reduced mass the stretch of a bond to one of its atoms is too low, by up to about half where that atom is much the lighter. Reactants and products are each at their lowest found, and apart, from runs that aren't among those timed here. For a metal complex that any cycle doses, a whole silane, H2, O2, O3 and N2O, that is only among the forms in which it lands from the gas. Atoms count as bonded within 1.22 times the sum of their covalent radii plus 0.1 Å, and hollows of different stacking aren't told apart.", "search": "The learned potential PET-MAD began 18 scans and 40 guesses with the bonds half made, and refined the lowest, which it also tried at 24 other places. Another learned potential climbed from 32 copies of the lowest tops. DFT tried 3 of the lowest paths, and a lower one may exist. Moves between sites and conformers are taken to be faster than the step. One calculator jumped between all these structures, which is the likely cause of any warning on its trajectory's energy.", "known_errors": ["Against 15 barriers of small molecules on Ru, Rh, Ir and NiAl, derived from measurements (three are those of functionals that match molecular beams, one of them RPBE), the mean absolute error was 0.41 eV (46% of the mean size) in rev-vdW-DF2, 0.50 (55%) in r²SCAN+rVV10, 0.35 (39%) in optB88-vdW and 0.16 (18%) in RPBE. On average rev-vdW-DF2 put the 7 from the gas 0.56 eV (77%) too low, the 5 splittings on the surface 0.29 eV (31%) too low and the 3 recombinations 0.28 eV (22%) too high. In rev-vdW-DF2, 29 differences between them of over 0.2 eV (0.87 on average) were 58% off, and 86% had the right sign. So rev-vdW-DF2 missed our pass mark (0.2 eV and 25%, with differences under 50% off and 85% right in sign). RPBE met it. Trends between faces are barely tested. No measured case had a halogen, a precursor or a large ligand, or was on Mo or a silicide.", "In all 26 whole reactions that were checked against tabulated enthalpies (of metal halides, carbonyls and RuO₄), all four methods put the way from the gaseous precursor to the film too far uphill, by a mean 1.6 to 1.9 eV a molecule (47% to 57% of the mean size). Their spread doesn't show this error, and how it's shared among the steps is unknown.", "A random 162 steps were searched again on PET-MAD alone, about three times as hard and from another seed. In rev-vdW-DF2 its top was over 0.1 eV lower (about 14% of a typical barrier) in 24, and that much higher in 11. Only 10 of the lower ones were converged saddles that lead to the products, and those were at most 0.5 eV lower.", "As a test of the program alone, VASP made r²SCAN+rVV10 single points on the same structures for 1099 steps of smaller fragments without spin. Its barriers differed from our DFT code's by a mean 0.004 eV (0.6% of their mean size), and by at most 0.03."], "outcome": "In DFT a rough band between a minimum of the reactants and one of the products showed no saddle above both, so the top is the highest minimum on it.", "top_above_the_reactants_eV": {"rev-vdW-DF2": 0.51, "r²SCAN+rVV10": 0.51, "optB88-vdW": 0.52, "RPBE": 0.51, "range": "0.01 eV, 2% of their mean size (0.01 eV without RPBE)"}, "reaction_energy_eV": {"rev-vdW-DF2": 0.08, "r²SCAN+rVV10": 0.06, "optB88-vdW": 0.11, "RPBE": 0.13, "range": "0.07 eV, of values near zero (0.05 eV without RPBE)", "signs": "agree"}, "rates": {"about": "By transition-state theory, at kT/h over the highest in free energy of the top and the two sides, with no tunnelling, diffusion or count of equivalent paths. Where two fragments meet, a constant is per site, and is to be multiplied by both coverages. The adsorbate's atoms vibrate harmonically on a rigid slab, with imaginary modes and those under 50 cm⁻¹ raised to that, which understates the entropy of what is loosely bound.", "°C": [200, 300, 400], "forward": {"rev-vdW-DF2_zero_point_change_to_the_top_eV": 0.0, "rev-vdW-DF2_prefactor_over_the_top_at_300_°C_per_s": "1.1e+14", "log10_rate_constant_per_s": {"rev-vdW-DF2": [8.5, 9.6, 10.3], "r²SCAN+rVV10": [8.4, 9.5, 10.3], "optB88-vdW": [8.3, 9.4, 10.2], "RPBE": [8.4, 9.5, 10.3], "range": [0.2, 0.2, 0.1], "range_without_RPBE": [0.2, 0.2, 0.1]}}, "backward": {"rev-vdW-DF2_zero_point_change_to_the_top_eV": 0.0, "rev-vdW-DF2_prefactor_over_the_top_at_300_°C_per_s": "2.2e+13", "log10_rate_constant_per_s": {"rev-vdW-DF2": [8.7, 9.6, 10.2], "r²SCAN+rVV10": [8.5, 9.4, 10.1], "optB88-vdW": [8.9, 9.7, 10.3], "RPBE": [9.2, 10.0, 10.5], "range": [0.7, 0.6, 0.4], "range_without_RPBE": [0.4, 0.3, 0.2]}}}, "in_rev-vdW-DF2": {"apart": {"Al(CH3CH(CH2)CH3)3Cl*": "Cl to 1 Al", "Al(CH3CH(CH2)CH3)3*": "Al to 2 Al; C to 1 Al", "Cl*": "Cl to 1 Al"}, "along_the_path": {"before": {"eV_against_the_top_on_the_structures_mesh": -0.17, "parting_Al1–Cl41_Å": 2.53, "bonded": "Cl to 1 Al"}, "top": {"eV_against_the_top_on_the_structures_mesh": 0.0, "parting_Al1–Cl41_Å": 3.27, "bonded": "C to 1 Al; Cl to 1 Al"}, "after": {"eV_against_the_top_on_the_structures_mesh": 0.0, "parting_Al1–Cl41_Å": 3.27, "bonded": "C to 1 Al; Cl to 1 Al"}}, "at_the_top": {"bonds_to_the_slab_Å": {"C15–Al(s)": [2.55], "Cl41–Al(s)": [2.21]}, "own_bonds_Å": {"Al1–C2": 2.0, "C2–C5": 1.54, "C5–C7": 1.53, "C5–C11": 1.53, "Al1–C15": 2.04, "C15–C18": 1.53, "C18–C20": 1.53, "C18–C24": 1.53, "Al1–C28": 1.98, "C28–C31": 1.54, "C31–C33": 1.53, "C31–C37": 1.53}, "bader_charge_e": -1.07, "bader_charges_e": {"Al1": 2.14, "C2": -0.68, "C5": 0.09, "C7": 0.02, "C11": 0.02, "C15": -0.69, "C18": 0.08, "C20": 0.02, "C24": 0.02, "C28": -0.67, "C31": 0.09, "C33": 0.01, "C37": 0.03, "Cl41": -0.83}, "work_function_eV": {"clean": 4.06, "with_it": 4.18}, "largest_move_of_a_slab_atom_Å": 0.29, "wavenumbers_cm-1": "13i 21 26 35 40 45 47 57 63 70 74 81 85 99 121 125 139 174 200 218 234 238 246 255 266 275 278 315 346 363 368 379 386 401 423 452 538 577 611 640 667 775 796 806 815 869 890 897 899 925 935 937 938 945 947 986 1005 1012 1039 1052 1110 1137 1139 1155 1158 1162 1174 1180 1185 1286 1294 1299 1301 1308 1314 1339 1342 1348 1354 1360 1365 1368 1387 1400 1422 1426 1430 1431 1437 1438 1444 1446 1448 1449 1451 1452 2759 2790 2833 2837 2852 2854 2883 2907 2910 2915 2920 2921 2922 2928 2944 2968 2978 2980 2982 2984 2984 2985 2986 2996 2997 3001 3004", "structure_Å": "Al1 0.00 0.00 3.13; C2 -1.14 -1.64 3.23; H3 -0.48 -2.53 3.13; H4 -1.82 -1.68 2.36; C5 -2.00 -1.79 4.50; H6 -2.60 -0.87 4.62; C7 -1.14 -1.97 5.75; H8 -0.51 -2.87 5.66; H9 -1.75 -2.07 6.65; H10 -0.47 -1.10 5.90; C11 -2.98 -2.97 4.36; H12 -2.43 -3.91 4.20; H13 -3.65 -2.82 3.49; H14 -3.61 -3.08 5.25; C15 1.89 -0.42 2.51; H16 1.65 -1.33 1.90; H17 2.13 0.45 1.86; C18 3.09 -0.72 3.42; H19 3.93 -1.09 2.79; C20 2.75 -1.83 4.42; H21 2.41 -2.74 3.91; H22 1.96 -1.51 5.12; H23 3.64 -2.09 5.02; C24 3.58 0.55 4.12; H25 4.47 0.34 4.72; H26 2.81 0.96 4.79; H27 3.84 1.33 3.39; C28 -0.10 1.54 4.38; H29 -1.12 1.63 4.80; H30 0.52 1.15 5.22; C31 0.43 2.93 3.98; H32 1.24 2.82 3.23; C33 -0.68 3.76 3.34; H34 -1.13 3.26 2.47; H35 -1.50 3.93 4.06; H36 -0.31 4.75 3.02; C37 1.02 3.68 5.17; H38 1.39 4.68 4.88; H39 1.86 3.13 5.62; H40 0.25 3.83 5.95; Cl41 -3.02 1.08 2.47; Al(s) 2.46 -0.67 0.03; Al(s) -3.11 1.17 0.27"}}, "notes": ["Whatever has over nine atoms other than H is in a wider cell than the rest. Each energy is taken against its own cell's clean slab.", "Another path has a saddle in rev-vdW-DF2, at +0.15 eV from this top."], "run_times": ["a search for a fragment's poses with the learned potential PET-MAD (151 atoms): 2,156 s on 16 vCPUs (Intel Xeon).", "a search for a step's saddles with the learned potential PET-MAD (151 atoms): 2,748 s on 16 vCPUs (Intel Xeon).", "rev-vdW-DF2 search for a saddle and its ends in our DFT code, with the learned potential PET-MAD choosing the steps, 2 runs (151 atoms): 602 to 2,245 s each on 16 vCPUs (AMD EPYC).", "rev-vdW-DF2 relaxation of a slab in our DFT code (110 atoms): 31 s on 16 vCPUs (AMD EPYC).", "rev-vdW-DF2 single point on a slab in our DFT code, with a search for lower electronic states, 3 runs (110 to 151 atoms): 26 to 293 s each on 16 vCPUs (AMD EPYC).", "r²SCAN+rVV10 single point on a slab in our DFT code, with a search for lower electronic states, 2 runs (110 to 151 atoms): 165 to 281 s each on 16 vCPUs (AMD EPYC).", "optB88-vdW single point on a slab in our DFT code, with a search for lower electronic states, 2 runs (110 to 151 atoms): 61 to 210 s each on 16 vCPUs (AMD EPYC, Intel Xeon).", "RPBE single point on a slab in our DFT code, with a search for lower electronic states, 2 runs (110 to 151 atoms): 47 to 108 s each on 16 vCPUs (AMD EPYC, Intel Xeon).", "searches for saddles and their ends with a learned potential, and not DFT (151 atoms): 34 s on one shared H100.", "rev-vdW-DF2 force constants of an adsorbate by finite differences in our DFT code, 7 runs (151 atoms): 708 to 1,378 s each on 16 vCPUs (AMD EPYC, Intel Xeon)."]}